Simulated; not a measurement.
{"formula": "KRhPaS3", "space_group": "Cmcm", "property": "optical response and colour of a metal", "method": {"name": "r²SCAN", "program": "dft", "known_error": "In our tests on 21 metals, its reflectance near 633 nm missed the measured one by 4 percentage points in the median, but by 19 to 28 in copper, TiN and AuAl₂, and in an earlier test by 38 in VN."}, "notes": ["The spectrum is that of independent particles, without local fields or spin–orbit coupling. The free electrons' damping isn't calculated, but taken as 0.1 eV. The transitions between bands are smeared by 0.1 eV, and their lifetimes, which would smooth peaks and dips, are left out.", "A reflectance is a flat surface's at normal incidence, and the colour is that of its mirror reflection in daylight. They and ε are means over polarisations. The film is free-standing and has that mean ε, and the sunlight is AM1.5G. The sphere is far smaller than the wavelength, and a value for a range is a mean over photon energy. The dip is the lowest clear local minimum from 390 to 750 nm, and its place is only rough.", "The lowest plasmon is taken as the first energy at which ε₁ rises through zero with an ε₂ under 2, or under 5 if that zero is sharp. The strongest peak of energy loss can lie far higher.", "The remaining notes are on the crystal's structure and ground state.", "Few compounds of Pa have been made, so a missing competing phase is likelier than usual.", "r²SCAN puts the filled 5f levels of protactinium too high and the empty ones too low, which can close a gap."], "structure": {"cell": {"a": 3.749, "b": 14.613, "c": 10.135}, "sites": [["K", "4c", 0, 0.2549, 0.25], ["Rh", "4c", 0, 0.528, 0.25], ["Pa", "4a", 0, 0, 0], ["S", "4c", 0, 0.9328, 0.25], ["S", "8f", 0, 0.3716, 0.5583]], "relaxed_in": "r²SCAN", "starting_structure": "a calculated one from the Alexandria database"}, "values": {"unscreened_plasma_energy_of_free_electrons_eV": 1.66, "least_unscreened_plasma_energy_over_polarisations_eV": 0.06, "polarisation_of_plasmon_and_onset": "along a", "lowest_plasmon_eV": 1.51, "interband_onset_eV": 0.55, "width_of_clear_window_above_plasmon_eV": 0.0, "reflectance_percent": {"450 nm": 26, "550 nm": 28, "633 nm": 30, "650 nm": 31}, "permittivity_at_633_nm": {"ε1": 4.1, "ε2": 7.3}, "dip_in_reflectance": {"wavelength_nm": 480, "reflectance_percent": 25}, "interband_ε2": {"0.5 eV": 0.71, "0.75 eV": 3.3, "1 eV": 6.6, "1.25 eV": 8.7, "1.5 eV": 6.4, "2 eV": 6.7, "3 eV": 6.5, "5 eV": 4.9}, "colour_CIELAB": {"L*": 59, "a*": 2, "b*": 2, "C*": 3}, "sunlight_absorbed_by_an_opaque_piece_percent": 68, "daylight_through_a_10_nm_film_percent": 57, "width_of_hyperbolic_range_eV": 0.25, "absorption_of_a_small_sphere_in_water_um2_per_um3": {"400 to 700 nm": 12, "700 to 1350 nm": 4.9}, "mean_interband_ε2_from_800_to_2500_nm": 5.7}, "ground_state": {"method": "r²SCAN", "program": "dft", "energy_above_hull_meV_per_atom": 0, "magnetic_order": "none"}, "notes_on_the_results": {"notes": ["The free electrons' plasma energy is 1.66 eV (2.8 along a, 0.1 along b and 0.5 along c). The plasmon is given for light polarised along a, where the crystal conducts best. That polarisation's ε₁ first rises through zero at 0.62 eV, but with an ε₂ of 5.0 that is too damped to count as a plasmon. The lowest zero that is sharp, or has little loss, is the plasmon at 1.51 eV. By axis, the lowest plasmons are: 1.51 eV (a zero at 0.62 eV is too damped) along a, none under 8 eV along b and none under 8 eV along c.", "Up to 8 eV, the mean ε₂ of the transitions between bands has 5 peaks, of which the lowest in energy and the most prominent are 13 at 1.2 eV, 10 at 1.7 eV, 6.8 at 3.1 eV and 6.8 at 3.9 eV. For light polarised along a, the ε₂ of the transitions between bands first reaches 1 at 0.55 eV. It is over 1 at the plasmon, so no clear window, in which it would stay under 1, opens there.", "At 633 nm, by axis, ε is 3.0 + 5.3i along a, 6.3 + 2.3i along b and 2.9 + 14i along c. Depending on the polarisation, it reflects 25% along a, 20% along b and 45% along c, a contrast of 24 points by the unrounded values.", "Between 0.5 and 5 eV, a small sphere of it in water absorbs with its most prominent peak at 1.46 eV, where its cross-section for each volume is 18 μm² per μm³ and ε is −3.1 + 3.0i for the polarisation that absorbs most. By 5 eV that cross-section has risen further, to 41. The sphere's plasmon needs ε₁ near −3.5 and a small ε₂.", "From 0.3 eV, the lowest energy that is looked at, to 0.55 eV the crystal is hyperbolic: ε₁ is negative for one polarisation and positive for another, and in both larger in size than ε₂. The loss matters least at 0.37 eV, where ε is −37 + 15i along a, 6.7 + 0.02i along b and 14 + 0.65i along c. Its upper end is set by the negative ε₁, and just beyond it ε is −5.1 + 5.5i along a.", "Correlation, which makes the electrons of a narrow f band heavier, is left out, so the real plasma energies are probably lower. Its free electrons move almost only along one direction. Such a metal often opens a gap by a Peierls distortion, which needs a larger cell or less symmetry than the relaxation allows. r²SCAN misplaces the f levels of Pa, so the transitions from or to them are unreliable."]}, "run_times": {"this_property": ["r²SCAN single point with independent-particle optics (12 atoms, 240 k-points, 120-point k-mesh for the optics, 170 bands, k·p interpolation between the k-points): 4.0 min on 4 vCPUs (Intel Xeon)."]}}